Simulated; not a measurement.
{"series": "Core levels after adsorption of compounds of Mo on amorphous Al₂O₃ with 7.2 OH per nm²", "what_changes": "the ligands", "about": "These values are gathered from the members' own records, and the series may have further members that aren't given here. A pair of members is compared in the methods that have both. The methods disagree on it if two put it in opposite orders, each by more than any stated margin, and it's otherwise too close to tell if one is within that margin. Signs are counted likewise. A percentage is null where the mean size is within the margin. Agreement between methods doesn't show that they're right.", "quantities": [{"quantity": "Mo 3d5/2 binding energy from the clean face's vacuum level, in eV", "methods_and_checks": ["Plane-wave PAW DFT in VASP 6.6.1, as the difference of total energies with and without a core hole, corrected on a surface for the hole's periodic images. Each functional takes the same structure, which r²SCAN+rVV10 in our DFT code relaxed, mostly from a learned potential's proposal. Each element's binding energies are tied to one measured line, so the functionals' agreement on their size shows little, and it's their changes between members that test them. The runs have a frozen core, and on our test molecules r²SCAN's 2p shifts of Al, Si, P and S were on average 6 to 7% larger than all-electron PySCF's, by up to 0.6 eV, and some metals' were off by as large a share or more. A small shift whose initial- and final-state parts nearly cancel can be off by a larger one. A member with unlike atoms of an element gives the sort that its note names. Unless the quantity names an element, that atom can be of another element from one member to the next, as the one that binds comes first. Outside metals each face has its own zero, its vacuum level, so a change of binding energy between faces includes that of their potentials, and spectra wouldn't show it as it stands. Members can differ in their site and coverage, and their own records have the known errors."], "members": [{"member": "MoOCl4", "note": "3d5/2 of Mo in MoOCl4, bonded to O and 4 Cl, and to O of the surface; its own record has a doubt; its sort is unchecked against measurements. Its energy was slow to settle, probably as electrons drifted into a level that the hole pulls down, so every functional's value may include some or all of that transfer. Its values, but for PBEsol's, are from a second start, which stops sooner, with less transfer of electrons, and where a transfer is real the first may be the better.", "PBEsol": 237.57}, {"member": "MoCl5", "note": "3d5/2 of Mo in MoCl5, bonded to 5 Cl, and to O of the surface; its own record has a doubt; its sort is unchecked against measurements. Its energy was slow to settle, probably as electrons drifted into a level that the hole pulls down, so every functional's value may include some or all of that transfer. Its values, but for PBEsol's, are from a second start, which stops sooner, with less transfer of electrons, and where a transfer is real the first may be the better.", "PBEsol": 236.56}, {"member": "MoF6", "note": "3d5/2 of Mo in MoF6, bonded to 6 F, and to O of the surface; its own record has a doubt; its sort is unchecked against measurements. Its energy was slow to settle, probably as electrons drifted into a level that the hole pulls down, so every functional's value may include some or all of that transfer. Its values, but for PBEsol's, are from a second start, which stops sooner, with less transfer of electrons, and where a transfer is real the first may be the better.", "r²SCAN": 239.14, "HSE06": 240.18, "PBEsol": 238.45}, {"member": "Mo(C6H6)2", "note": "3d5/2 of Mo in Mo(C6H6)2 (which has no bond to the surface), bonded to 12 C; its sort is unchecked against measurements", "r²SCAN": 231.91, "HSE06": 231.99, "PBEsol": 231.99}, {"member": "Mo(NMe2)4", "note": "3d5/2 of Mo in Mo(NMe2)4, bonded to 4 N; its sort is unchecked against measurements", "r²SCAN": 234.38, "HSE06": 234.93, "PBEsol": 234.07}, {"member": "Mo(NtBu)2(NMe2)2", "note": "3d5/2 of Mo in Mo(NtBu)2(NMe2)2, bonded to 4 N; its sort is unchecked against measurements", "r²SCAN": 235.87, "HSE06": 236.45, "PBEsol": 235.5}]}, {"quantity": "shift of the named atom's line from the free molecule's, in eV", "methods_and_checks": ["Plane-wave PAW DFT in VASP 6.6.1, as the difference of total energies with and without a core hole, corrected on a surface for the hole's periodic images. Each functional takes the same structure, which r²SCAN+rVV10 in our DFT code relaxed, mostly from a learned potential's proposal. Each element's binding energies are tied to one measured line, so the functionals' agreement on their size shows little, and it's their changes between members that test them. The runs have a frozen core, and on our test molecules r²SCAN's 2p shifts of Al, Si, P and S were on average 6 to 7% larger than all-electron PySCF's, by up to 0.6 eV, and some metals' were off by as large a share or more. A small shift whose initial- and final-state parts nearly cancel can be off by a larger one. A member with unlike atoms of an element gives the sort that its note names. Unless the quantity names an element, that atom can be of another element from one member to the next, as the one that binds comes first. Outside metals each face has its own zero, its vacuum level, so a change of binding energy between faces includes that of their potentials, and spectra wouldn't show it as it stands. Members can differ in their site and coverage, and their own records have the known errors."], "members": [{"member": "MoOCl4", "note": "3d5/2 of Mo in MoOCl4, bonded to O and 4 Cl, and to O of the surface; counted from free MoOCl4's Mo bonded to O and 4 Cl; its own record has a doubt; its sort is unchecked against measurements. Its energy was slow to settle, probably as electrons drifted into a level that the hole pulls down, so every functional's value may include some or all of that transfer. Its values, but for PBEsol's, are from a second start, which stops sooner, with less transfer of electrons, and where a transfer is real the first may be the better.", "PBEsol": -1.96}, {"member": "MoF6", "note": "3d5/2 of Mo in MoF6, bonded to 6 F, and to O of the surface; counted from free MoF6's Mo bonded to 6 F; its own record has a doubt; its sort is unchecked against measurements. Its energy was slow to settle, probably as electrons drifted into a level that the hole pulls down, so every functional's value may include some or all of that transfer. Its values, but for PBEsol's, are from a second start, which stops sooner, with less transfer of electrons, and where a transfer is real the first may be the better.", "r²SCAN": -4.53, "HSE06": -4.65, "PBEsol": -4.46}, {"member": "Mo(C6H6)2", "note": "3d5/2 of Mo in Mo(C6H6)2 (which has no bond to the surface), bonded to 12 C; counted from free Mo(C6H6)2's Mo bonded to 12 C; its sort is unchecked against measurements", "r²SCAN": -0.51, "HSE06": -0.52, "PBEsol": -0.57}, {"member": "Mo(NMe2)4", "note": "3d5/2 of Mo in Mo(NMe2)4, bonded to 4 N; counted from free Mo(NMe2)4's Mo bonded to 4 N; its sort is unchecked against measurements", "r²SCAN": 0.88, "HSE06": 0.91, "PBEsol": 0.8}, {"member": "Mo(NtBu)2(NMe2)2", "note": "3d5/2 of Mo in Mo(NtBu)2(NMe2)2, bonded to 4 N; counted from free Mo(NtBu)2(NMe2)2's Mo bonded to 4 N; its sort is unchecked against measurements", "r²SCAN": 0.69, "HSE06": 0.7, "PBEsol": 0.66}]}, {"quantity": "Cl 2p3/2 binding energy from the clean face's vacuum level, in eV", "methods_and_checks": ["Plane-wave PAW DFT in VASP 6.6.1, as the difference of total energies with and without a core hole, corrected on a surface for the hole's periodic images. Each functional takes the same structure, which r²SCAN+rVV10 in our DFT code relaxed, mostly from a learned potential's proposal. Each element's binding energies are tied to one measured line, so the functionals' agreement on their size shows little, and it's their changes between members that test them. The runs have a frozen core, and on our test molecules r²SCAN's 2p shifts of Al, Si, P and S were on average 6 to 7% larger than all-electron PySCF's, by up to 0.6 eV, and some metals' were off by as large a share or more. A small shift whose initial- and final-state parts nearly cancel can be off by a larger one. A member with unlike atoms of an element gives the sort that its note names. Unless the quantity names an element, that atom can be of another element from one member to the next, as the one that binds comes first. Outside metals each face has its own zero, its vacuum level, so a change of binding energy between faces includes that of their potentials, and spectra wouldn't show it as it stands. Members can differ in their site and coverage, and their own records have the known errors."], "members": [{"member": "MoOCl4", "note": "2p3/2 of Cl in MoOCl4, bonded to Mo; its own record has a doubt; its sort is unchecked against measurements. Its energy was slow to settle, probably as electrons drifted into a level that the hole pulls down, so every functional's value may include some or all of that transfer. Its values, but for PBEsol's, are from a second start, which stops sooner, with less transfer of electrons, and where a transfer is real the first may be the better.", "HSE06": 204.26, "PBEsol": 204.12}, {"member": "MoCl5", "note": "2p3/2 of Cl in MoCl5, bonded to Mo; the mean of 4 at 203.77 and 1 at 204.35 in r²SCAN; its own record has a doubt; its sort is unchecked against measurements. At least one line's energy was slow to settle, probably as electrons drifted into a level that the hole pulls down, so every functional's value may include some or all of that transfer. At least one line's values, but for PBEsol's, are from a second start, which stops sooner, with less transfer of electrons, and where a transfer is real the first may be the better.", "HSE06": 204.0, "PBEsol": 203.83}]}, {"quantity": "shift from the substrate's own line, of a surface atom that the species has changed, in eV", "methods_and_checks": ["Plane-wave PAW DFT in VASP 6.6.1, as the difference of total energies with and without a core hole, corrected on a surface for the hole's periodic images. Each functional takes the same structure, which r²SCAN+rVV10 in our DFT code relaxed, mostly from a learned potential's proposal. Each element's binding energies are tied to one measured line, so the functionals' agreement on their size shows little, and it's their changes between members that test them. The runs have a frozen core, and on our test molecules r²SCAN's 2p shifts of Al, Si, P and S were on average 6 to 7% larger than all-electron PySCF's, by up to 0.6 eV, and some metals' were off by as large a share or more. A small shift whose initial- and final-state parts nearly cancel can be off by a larger one. A member with unlike atoms of an element gives the sort that its note names. Unless the quantity names an element, that atom can be of another element from one member to the next, as the one that binds comes first. Outside metals each face has its own zero, its vacuum level, so a change of binding energy between faces includes that of their potentials, and spectra wouldn't show it as it stands. Members can differ in their site and coverage, and their own records have the known errors."], "members": [{"member": "MoOCl4", "note": "1s of surface O bonded to H and Al, and to Mo of the species; its sort is unchecked against measurements", "r²SCAN": 0.92, "HSE06": 1.0, "PBEsol": 0.87}, {"member": "MoCl5", "note": "1s of surface O bonded to H and Al, and to Mo of the species; its sort is unchecked against measurements", "r²SCAN": 1.31, "HSE06": 1.41, "PBEsol": 1.24}, {"member": "MoF6", "note": "2p3/2 of surface Al bonded to 5 O, and to F of the species; its own record has a doubt; its sort is unchecked against measurements", "r²SCAN": -0.34, "HSE06": -0.34, "PBEsol": -0.34}, {"member": "Mo(NMe2)4", "note": "2p3/2 of surface Al bonded to 5 O, and to N of the species; its sort is unchecked against measurements", "r²SCAN": 0.25, "HSE06": 0.28, "PBEsol": 0.21}, {"member": "Mo(NtBu)2(NMe2)2", "note": "2p3/2 of surface Al bonded to 4 O, and to N of the species; its sort is unchecked against measurements", "r²SCAN": 0.37, "HSE06": 0.39, "PBEsol": 0.35}], "agreement": {"margin": 0.1, "all methods": {"on_each_member's_sign": {"agree": 5, "disagree": 0}, "on_each_pair's_order": {"agree": 10, "disagree": 0}}, "HSE06 against r²SCAN": {"on_each_member's_sign": {"agree": 5, "disagree": 0}, "on_each_pair's_order": {"agree": 10, "disagree": 0}, "mean_difference": 0.046, "mean_absolute_difference_as_percent_of_the_mean_size": 7.2, "mean_absolute_difference_in_changes_between_members_as_percent_of_their_mean_size": 6.5}, "PBEsol against r²SCAN": {"on_each_member's_sign": {"agree": 5, "disagree": 0}, "on_each_pair's_order": {"agree": 10, "disagree": 0}, "mean_difference": -0.036, "mean_absolute_difference_as_percent_of_the_mean_size": 5.6, "mean_absolute_difference_in_changes_between_members_as_percent_of_their_mean_size": 4.3}}}, {"quantity": "C 1s binding energy from the clean face's vacuum level, in eV", "methods_and_checks": ["Plane-wave PAW DFT in VASP 6.6.1, as the difference of total energies with and without a core hole, corrected on a surface for the hole's periodic images. Each functional takes the same structure, which r²SCAN+rVV10 in our DFT code relaxed, mostly from a learned potential's proposal. Each element's binding energies are tied to one measured line, so the functionals' agreement on their size shows little, and it's their changes between members that test them. The runs have a frozen core, and on our test molecules r²SCAN's 2p shifts of Al, Si, P and S were on average 6 to 7% larger than all-electron PySCF's, by up to 0.6 eV, and some metals' were off by as large a share or more. A small shift whose initial- and final-state parts nearly cancel can be off by a larger one. A member with unlike atoms of an element gives the sort that its note names. Unless the quantity names an element, that atom can be of another element from one member to the next, as the one that binds comes first. Outside metals each face has its own zero, its vacuum level, so a change of binding energy between faces includes that of their potentials, and spectra wouldn't show it as it stands. Members can differ in their site and coverage, and their own records have the known errors."], "members": [{"member": "Mo(C6H6)2", "note": "1s of C in Mo(C6H6)2 (which has no bond to the surface), bonded to H, 2 C and Mo; its sort is unchecked against measurements", "r²SCAN": 289.25, "HSE06": 289.3, "PBEsol": 289.33}, {"member": "Mo(NMe2)4", "note": "1s of C in Mo(NMe2)4, bonded to 3 H and N; the mean of 1 at 290.09 and 7 at 290.71 in r²SCAN; its sort is unchecked against measurements", "r²SCAN": 290.63, "HSE06": 290.7, "PBEsol": 290.52}, {"member": "Mo(NtBu)2(NMe2)2", "note": "1s of C in Mo(NtBu)2(NMe2)2, bonded to 3 H and N; its sort is unchecked against measurements", "r²SCAN": 290.68, "HSE06": 290.73, "PBEsol": 290.59}], "agreement": {"margin": 0.1, "all methods": {"on_each_member's_sign": {"agree": 3, "disagree": 0}, "on_each_pair's_order": {"agree": 2, "disagree": 0, "too_close_to_tell": 1}}, "HSE06 against r²SCAN": {"on_each_member's_sign": {"agree": 3, "disagree": 0}, "on_each_pair's_order": {"agree": 2, "disagree": 0, "too_close_to_tell": 1}, "mean_difference": 0.0567, "mean_absolute_difference_as_percent_of_the_mean_size": 0.0, "mean_absolute_difference_in_changes_between_members_as_percent_of_their_mean_size": 1.4}, "PBEsol against r²SCAN": {"on_each_member's_sign": {"agree": 3, "disagree": 0}, "on_each_pair's_order": {"agree": 2, "disagree": 0, "too_close_to_tell": 1}, "mean_difference": -0.04, "mean_absolute_difference_as_percent_of_the_mean_size": 0.0, "mean_absolute_difference_in_changes_between_members_as_percent_of_their_mean_size": 13.3}}}, {"quantity": "N 1s binding energy from the clean face's vacuum level, in eV", "methods_and_checks": ["Plane-wave PAW DFT in VASP 6.6.1, as the difference of total energies with and without a core hole, corrected on a surface for the hole's periodic images. Each functional takes the same structure, which r²SCAN+rVV10 in our DFT code relaxed, mostly from a learned potential's proposal. Each element's binding energies are tied to one measured line, so the functionals' agreement on their size shows little, and it's their changes between members that test them. The runs have a frozen core, and on our test molecules r²SCAN's 2p shifts of Al, Si, P and S were on average 6 to 7% larger than all-electron PySCF's, by up to 0.6 eV, and some metals' were off by as large a share or more. A small shift whose initial- and final-state parts nearly cancel can be off by a larger one. A member with unlike atoms of an element gives the sort that its note names. Unless the quantity names an element, that atom can be of another element from one member to the next, as the one that binds comes first. Outside metals each face has its own zero, its vacuum level, so a change of binding energy between faces includes that of their potentials, and spectra wouldn't show it as it stands. Members can differ in their site and coverage, and their own records have the known errors."], "members": [{"member": "Mo(NMe2)4", "note": "1s of N in Mo(NMe2)4, bonded to 2 C and Mo, and to Al of the surface; its sort is unchecked against measurements", "r²SCAN": 403.68, "HSE06": 403.81, "PBEsol": 403.79}, {"member": "Mo(NtBu)2(NMe2)2", "note": "1s of N in Mo(NtBu)2(NMe2)2, bonded to 2 C and Mo, and to Al of the surface; its sort is unchecked against measurements", "r²SCAN": 403.99, "HSE06": 404.09, "PBEsol": 404.12}], "agreement": {"margin": 0.1, "all methods": {"on_each_member's_sign": {"agree": 2, "disagree": 0}, "on_each_pair's_order": {"agree": 1, "disagree": 0}}, "HSE06 against r²SCAN": {"on_each_member's_sign": {"agree": 2, "disagree": 0}, "on_each_pair's_order": {"agree": 1, "disagree": 0}, "mean_difference": 0.115, "mean_absolute_difference_as_percent_of_the_mean_size": 0.0, "mean_absolute_difference_in_changes_between_members_as_percent_of_their_mean_size": 9.7}, "PBEsol against r²SCAN": {"on_each_member's_sign": {"agree": 2, "disagree": 0}, "on_each_pair's_order": {"agree": 1, "disagree": 0}, "mean_difference": 0.12, "mean_absolute_difference_as_percent_of_the_mean_size": 0.0, "mean_absolute_difference_in_changes_between_members_as_percent_of_their_mean_size": 6.5}}}]}